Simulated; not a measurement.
{"formula": "Cs4Mn3Cl10", "space_group": "I4/mmm", "property": "Bader charges", "method": {"name": "r²SCAN+U+rVV10 (U = 1.7 eV on Mn), with Bader's analysis of the density", "program": "our DFT code", "known_error": "In our tests on over 100 crystals, our DFT code's and VASP's mean charges of an element differed by 0.01 e in the median, and by about 0.3 e at most, in perchlorates, where our DFT code's match a calculation with all the electrons."}, "notes": ["A Bader charge is not an oxidation state: in a salt it's usually smaller, and in an alloy it also counts how the atoms share the space.", "Our own script averages the atoms' charges, and gives any maximum of the density on a bond between two like atoms of a non-metal or metalloid to those atoms.", "The remaining notes are on the crystal's structure and ground state.", "In our tests on five chlorides and bromides, the gap in r²SCAN with a U was up to 1.5 eV too narrow.", "r²SCAN+U+rVV10 can choose the wrong magnetic order, or give one to a crystal that really has none."], "values": {"mean_charges_e": {"Cs": 0.87, "Mn": 1.47, "Cl": -0.79}, "mean_basin_volumes_Å3": {"Cs": 35.8, "Mn": 11.3, "Cl": 29.9}}, "structure": {"cell": {"a": 5.099, "c": 37.121}, "sites": [["Cs", "4e", 0, 0, 0.2987], ["Cs", "4e", 0, 0, 0.4322], ["Mn", "2a", 0, 0, 0], ["Mn", "4e", 0, 0, 0.1381], ["Cl", "4c", 0, 0.5, 0], ["Cl", "4e", 0, 0, 0.0686], ["Cl", "4e", 0, 0, 0.2056], ["Cl", "8g", 0, 0.5, 0.1363]], "relaxed_in": "r²SCAN+U+rVV10 (U = 1.7 eV on Mn)", "starting_structure": "a calculated one from the Alexandria database"}, "ground_state": {"method": "r²SCAN+U+rVV10", "program": "our DFT code", "energy_above_hull_meV_per_atom": 2, "magnetic_order": "antiferromagnetic"}, "run_times": {"this_property": ["Our DFT code, r²SCAN+U+rVV10 single point with Bader charges (34 atoms, 48 k-points, spin-polarised): 2.0 min on 16 vCPUs (Intel Xeon)."]}}